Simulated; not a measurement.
{"formula": "RbCo(SO4)2", "space_group": "P-1", "property": "magnetic ordering temperature, exchange couplings and magnons", "method": {"name": "r²SCAN+U (U = 2.3 eV on Co) fit to collinear orders' energies, with a classical Monte Carlo", "program": "The DFT code and UppASD 6.0.2", "known_error": "On oxides and fluorides with a U it was mostly too low, and came within a quarter of the measured ordering temperature for 7 of 9 in our first test but only 1 of 11 in a second, where it gave 0.1 to 2 times the measured one, and it was far too high for a ferromagnetic iodide."}, "notes": ["These values belong to the calculated collinear order, which may well not be the real one, and another order would have others.", "The couplings are from the energies of collinear orders, with the relaxed crystal held. 14 runs were made, in cells of up to 48 atoms. The k-meshes have 12 to 36 points.", "The Curie–Weiss temperature is much rougher than an ordering temperature, and can have the wrong sign where couplings compete.", "A coupling's neighbours are the number of such pairs that an atom of its first site has, on average.", "With the same couplings, quantum spins S would have mean-field and Curie–Weiss temperatures (S + 1)/S times as large as these classical ones.", "With a U the couplings and magnons may still be too strong. Classical spins order too low, which can hide that in the temperature.", "The remaining notes are on the crystal's structure and ground state.", "In our tests on oxides, the gap in r²SCAN with a U missed measured ones by 0.5 eV on average, and was about as often too wide as too narrow.", "r²SCAN+U can choose the wrong magnetic order, or give one to a crystal that really has none.", "With a U, an order of the d orbitals can distort a crystal far more than it really does."], "caution": "Some of these results are doubtful; see the notes after them.", "structure": {"cell": {"a": 4.791, "b": 4.805, "c": 8.371, "alpha": 89.1, "beta": 89.07, "gamma": 60.75}, "sites": [["Rb", "1a", 0, 0, 0], ["Co", "1b", 0, 0, 0.5], ["S", "2i", 0.3302, 0.3404, 0.2987], ["O", "2i", 0.0587, 0.6466, 0.3542], ["O", "2i", 0.286, 0.07, 0.3622], ["O", "2i", 0.3338, 0.3314, 0.1252], ["O", "2i", 0.3646, 0.6978, 0.6416]], "relaxed_in": "r²SCAN+U (U = 2.3 eV on Co)", "starting_structure": "a calculated one, made by putting other elements into a structure from the Materials Project or the Crystallography Open Database and relaxing it with the learned potential PET-OMat"}, "values": {"neel_temperature_K": 13, "mean_field_temperature_K": 34, "curie_weiss_temperature_K": -28, "model_keeps_the_order": true, "magnon_bandwidth_meV": 4.8, "fastest_magnon_speed_km_per_s": 2.8, "mean_spins_with_what_they_induce_μB": {"Co": 4.0}, "chief_couplings": [{"pair": "Co–Co", "distance_Å": 4.8, "neighbours": 2, "spins": "opposed", "J_meV": -3.33}, {"pair": "Co–Co", "distance_Å": 4.8, "neighbours": 2, "spins": "opposed", "J_meV": -0.71}, {"pair": "Co–Co", "distance_Å": 4.85, "neighbours": 2, "spins": "parallel", "J_meV": 0.37}]}, "ground_state": {"method": "r²SCAN+U", "program": "dft", "energy_above_hull_meV_per_atom": 6, "magnetic_order": "antiferromagnetic", "kind_of_order_is_decided_in_this_method": false}, "notes_on_the_results": {"notes": ["They are fitted to E = −Σ J e·e over pairs of unit vectors, so a positive J favours parallel spins. There are 5 couplings, out to 8.4 Å, which take in those of longer bonds. Of the couplings, 2 are too small to tell from none, and taken as none. The fit has no separate term for 2 bonds within that reach, the shortest at 8.36 Å, so their couplings are either missing or taken in by others. The fit misses the energies by 0.04 meV per spin, where those energies span 8.1 meV per spin.", "All of one atom's couplings add up to: Co +8.82 meV. In such a sum each counts as positive where it favours this order. In the model, parallel spins lie 8.1 meV per spin above this order, with the structure held.", "In the model this order is stable against every small turn, so no spiral, canting or other order lies lower.", "In one direction its order has next to no stiffness, since its layers or chains are hardly coupled or since couplings cancel, and a lone layer or chain of such spins never quite orders. So the Monte Carlo's figure is only an estimate: the temperature at which the order spreads across the finite sample that was simulated, or across one of its layers. Whether and where the real crystal orders would depend on its anisotropy and on quantum fluctuations, which are left out.", "The magnons are from linear spin-wave theory without anisotropy. The long waves' speed in the slowest direction couldn't be settled.", "The remaining notes are on the crystal's structure and ground state.", "The crystal's relaxation began in space group P-3 with 12 atoms in the primitive cell, and didn't keep that symmetry.", "The crystal lies 6 meV per atom above another structure of this formula, one from OQMD in space group C2/m."]}, "run_times": {"this_property": ["r²SCAN+U single point, 14 runs (spin-polarised): from 11 s (24 atoms, 36 k-points) to 2.2 min (48 atoms, 3×3×3 k-mesh) on 16 vCPUs (Intel Xeon), summing to 13 min.", "UppASD, classical Heisenberg Monte Carlo temperature scan with the model's ground state and spin waves (2 spins and 6 couplings per cell, supercells of some thousands of spins): 20 s on 16 vCPUs (Intel Xeon).", "Together these used 3.5 vCPU-hours."]}}